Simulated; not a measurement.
{"formula": "Cr3TeI6Cl", "space_group": "P3m1", "property": "refractive index and optical absorption", "method": {"name": "r²SCAN+U+rVV10 by independent particles, moved to HSE06's gap, without excitons, local fields, phonons or spin–orbit coupling", "program": "dft", "known_error": "We have no test on magnets, and in our tests on 54 other crystals with direct gaps over 1.2 eV, it missed the refractive index measured below the gap by 3% on average."}, "notes": ["Spin–orbit coupling, which is left out, narrows the band gap by an estimated 0.29 eV, and may move the onsets by as much.", "The onsets share the error of HSE06's gap. In our tests on 44 magnetic insulators of 3d metals, HSE06 missed the measured gap, mostly an edge of absorption, by 0.7 eV on average, and was usually too wide.", "The remaining notes are on the crystal's structure and ground state.", "In our tests on five chlorides and bromides, the gap in r²SCAN with a U was up to 1.5 eV too narrow.", "With spin–orbit coupling a gap in r²SCAN+U+rVV10 is usually too narrow, so it needn't be nearer the real one than the gap without.", "r²SCAN+U+rVV10 can choose the wrong magnetic order, or give one to a crystal that really has none."], "caution": "Some of these results are doubtful; see the notes after them.", "structure": {"cell": {"a": 7.804, "c": 6.485}, "sites": [["Cr", "3d", 0.1695, 0.8305, 0], ["Te", "1a", 0, 0, 0.226], ["I", "3d", 0.4975, 0.5025, 0.2493], ["I", "3d", 0.8353, 0.1647, 0.7586], ["Cl", "1b", "1/3", "2/3", 0.8039]], "relaxed_in": "r²SCAN+U+rVV10 (U = 1 eV on Cr)", "starting_structure": "a calculated one, made by putting other elements into a structure from the Materials Project or the Crystallography Open Database and relaxing it with the learned potential PET-OMat"}, "values": {"refractive_index_at_long_wavelengths": 2.65, "electronic_permittivity": 7.01, "refractive_index_at_589_nm": 3.51, "refractive_index_at_589_nm_by_polarisation": {"across c": 3.6, "along c": 3.34}, "birefringence_at_long_wavelengths": 0.148, "birefringence_at_589_nm": 0.331, "abbe_number": null, "onset_of_direct_absorption_at_1_per_μm_eV": 1.84, "onset_above_band_gap_eV": 0.21, "onset_of_direct_absorption_at_10_per_μm_eV": 2.03, "direct_absorption_at_589_nm_per_μm": 16, "efficiency_of_an_ideal_solar_cell_0.5_μm_thick_by_direct_absorption_percent": 22.4}, "ground_state": {"method": "r²SCAN+U+rVV10", "program": "dft", "energy_above_hull_meV_per_atom": 27, "magnetic_order": "antiferromagnetic"}, "notes_on_the_results": {"notes": ["Every transition is moved up by 0.60 eV, which makes the least direct gap 1.83 eV, as in HSE06. The band gap in HSE06 is 1.63 eV, and without phonons nothing is absorbed between the two.", "The transition across r²SCAN+U+rVV10's least direct gap is weak: its Kane energy 2|p|²/m is 0.04 eV, as a mean over polarisations (0.05 across c and 0.00 along c). The first transition at that point whose mean Kane energy is 1 eV or more lies 2.42 eV higher.", "The polarisations' onsets lie close together: their spread, from where one reaches 1 per μm to where all do, is 0.07 eV.", "Up to 9 eV, the mean ε₂, smoothed by 0.1 eV, has peaks of 7.0 at 2.4 eV, 5.7 at 3.4 eV and 6.6 at 4.4 eV.", "Light of 589 nm lies above the direct gap, so the index there is the real part of a complex one, which we haven't tested and which can change fast with the wavelength. The mean index doesn't rise from 656 nm to 486, where it is 3.40 and 2.74, so it has no Abbe number.", "Sunlight (AM1.5G) offers 24.6 mA/cm² above the band gap of 1.63 eV, of which a film 500 nm thick on a mirror, with no reflection at its front, absorbs 18.4 by direct transitions. With only the radiative loss of a perfect absorber with that gap, a film's efficiency would be 22.4%.", "In a magnet one shift for all transitions is crude, and those within an ion's own shell, which colour many such crystals, are missing. Its magnetic order, with its orbitals, has less symmetry than the given structure, and so adds to any difference between polarisations. Domains, or warmth, would average that part out. Local fields would lower the index and the absorption most for light polarised perpendicular to its layers. In our tests on four layered semiconductors, that index less the one within the layers was 0.2 to 0.6 too high, so a large birefringence may be half the real one, and a small one many times too small or of the wrong sign. If p, d or f levels of Te and I form a band edge, spin–orbit coupling mixes them, which can brighten a weak or forbidden transition, though not one that parity forbids.", "The order of its spins splits polarisations that the given structure makes alike, so the spread of the onsets is unsure, and the birefringence may owe something to that order.", "The remaining notes are on the crystal's structure and ground state.", "In its magnetic order, a distortion strains the crystal by up to 0.4% and shifts atoms by up to 0.02 Å, which is averaged out in the structure that is given.", "The ground state's band edges weren't searched for again with spin–orbit coupling, so its gap with that may be too wide."]}, "run_times": {"this_property": ["HSE06 single point with band energies (22 atoms, 18 k-points, bands at 9 k-points, spin-polarised): 5.1 min on 32 vCPUs (Intel Xeon).", "r²SCAN+U+rVV10 single point with independent-particle optics (22 atoms, 72 k-points, 316 bands, k·p interpolation between the k-points, spin-polarised): 8.7 min on 16 vCPUs (Intel Xeon).", "r²SCAN+U+rVV10 single point with independent-particle optics (22 atoms, 72 k-points, 1 k-point for the optics, 66 empty bands, spin-polarised): 3.2 min on 16 vCPUs (Intel Xeon).", "Together these used 5.9 vCPU-hours."]}}